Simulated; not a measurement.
{"formula": "Ba3U2PuO9", "space_group": "Cm", "property": "relaxed structure and formation energy", "method": {"name": "r²SCAN+U (U = 1 eV on uranium)", "program": "dft", "known_error": "On oxides and halides of Ce and uranium in our tests, it missed measured formation enthalpies by 0.04 eV per atom on average."}, "notes": ["A learned potential took the relaxation's first steps, and DFT finished it. No distortion of lower symmetry was looked for, except any that an order of spins or orbitals brings, so the crystal may be unstable against one.", "The values with spin–orbit coupling rest on a further run, with no atom moved and the spins started along c. All the others leave it out.", "The hull is built from a list of measured and predicted phases of these elements, in the same method. Most of those were relaxed by a learned potential and then loosely by DFT, which in a few left the potential's cell as it was.", "The energies of the metals with a U, and of O₂, F₂ and Cl₂, each have a shift that is fitted to measured formation enthalpies.", "The density takes Pu's mass number as 244.", "A label such as Ba1 counts that element's sites, in the structure's order.", "Our list of phases has no other structure of this formula, so none was compared.", "A partly filled 5f shell has several states in r²SCAN, and a calculation can end in one that is up to 0.1 eV per atom above the lowest, with another gap and another ranking of the magnetic orders.", "The moments on uranium and plutonium are the spins alone, without the orbital moment, which opposes the spin and is usually as large or larger. The real moments on uranium and plutonium, and their order, may be quite different, or they may vanish. With five 5f electrons plutonium's real moment is about 1 μB at most, and with six it is zero, so a larger spin here doesn't mean a larger real moment.", "Uranium and plutonium have no stable isotopes, so this crystal is radioactive.", "Its two gaps alone don't show whether spin–orbit coupling has inverted the bands.", "The formation energy isn't corrected for spin–orbit coupling.", "With spin–orbit coupling a gap in r²SCAN+U is usually too narrow, unless the bands are inverted, so it needn't be nearer the real one than the gap without.", "r²SCAN+U can choose the wrong magnetic order, or give one to a crystal that really has none.", "With a U, an order of the f orbitals can distort a crystal far more than it really does."], "caution": "Some of these results are doubtful; see the notes after them.", "structure": {"cell": {"a": 10.859, "b": 6.231, "c": 7.717, "beta": 90.27}, "sites": [["Ba", "2a", 0, 0, 0], ["Ba", "2a", 0.3258, 0, 0.3407], ["Ba", "2a", 0.6576, 0, 0.6628], ["U", "2a", 0.3327, 0, 0.8382], ["U", "2a", 0.666, 0, 0.1658], ["Pu", "2a", 0.0034, 0, 0.5004], ["O", "2a", 0.2003, 0, 0.6422], ["O", "2a", 0.4647, 0, 0.0468], ["O", "2a", 0.8552, 0, 0.2851], ["O", "4b", 0.1087, 0.2546, 0.3495], ["O", "4b", 0.2219, 0.2465, 0.9694], ["O", "4b", 0.4393, 0.2414, 0.7016]], "relaxed_in": "r²SCAN+U (U = 1 eV on uranium)", "before_relaxation": {"source": "a calculated one from the Alexandria database", "space_group": "P-3m1", "cell": {"a": 6.295, "c": 7.711}, "sites": [["Ba", "1a", 0, 0, 0], ["Ba", "2d", "1/3", "2/3", 0.3401], ["U", "2d", "1/3", "2/3", 0.8334], ["Pu", "1b", 0, 0, 0.5], ["O", "3e", 0.5, 0, 0], ["O", "6i", 0.171, 0.829, 0.672]]}}, "values": {"formation_energy_eV_per_atom": -3.428, "energy_above_hull_meV_per_atom": 29, "band_gap_eV": 0.77, "gap_is_direct": false, "least_direct_gap_eV": 0.8, "density_g_per_cm3": 8.12, "volume_Å3_per_atom": 17.4, "magnetic_order": "ferromagnetic", "kind_of_order_is_decided_in_this_method": false, "net_moment_μB_per_formula_unit": 8.0, "band_gap_with_spin_orbit_eV": 0.51, "dimensions_of_bonding": 3, "is_polar": true, "nearest_neighbours_Å": {"U–O": 2.08, "Pu–O": 2.28, "Ba–O": 2.7}, "neighbours": {"Ba1": "11 O at 2.71 to 3.41 Å [1 more O at 3.52 Å]", "Ba2 and Ba3": "12 O at 2.70 to 3.64 Å [distorted BaO₁₂ cuboctahedron]", "U1": "6 O at 2.08 to 2.20 Å [UO₆ octahedron]", "U2": "6 O at 2.18 to 2.37 Å [UO₆ octahedron]", "Pu": "6 O at 2.28 to 2.40 Å [PuO₆ octahedron, angles 78 to 106°]", "O1": "1 U at 2.08 Å, 1 Pu at 2.40 Å and 3 Ba (1 at 2.70 and 2 at 3.15 Å)", "O2": "2 U at 2.15 and 2.37 Å (154° apart) and 3 Ba (1 at 2.73 and 2 at 3.16 Å)", "O3": "1 U at 2.25 Å, 1 Pu at 2.31 Å and 4 Ba (1 at 2.71, 2 at 3.16 and 1 at 3.63 Å)", "O4 and O6": "1 U at 2.17 to 2.18 Å, 1 Pu at 2.28 to 2.35 Å and 4 Ba (2 at 2.82 to 2.91 and 2 at 3.34 to 3.47 Å)", "O5": "2 U at 2.20 and 2.27 Å (160° apart) and 4 Ba (2 at 2.87 to 2.93 and 2 at 3.41 to 3.44 Å)"}, "shortest_distances_of_other_pairs_Å": {"Ba–Pu": 3.72, "Ba–U": 3.78}, "lowest_mixture_of_other_formulas": [{"formula": "Ba2UPuO6", "space_group": "I4/m", "share_of_atoms": 0.667, "formation_energy_eV_per_atom": -3.466, "structure_is_from": "Alexandria"}, {"formula": "BaUO3", "space_group": "Pnma", "share_of_atoms": 0.333, "formation_energy_eV_per_atom": -3.439, "structure_is_from": "the Materials Project"}], "energy_above_that_mixture_meV_per_atom": 29}, "notes_on_the_results": {"notes": ["The crystal's relaxation moved far from the starting structure.", "The crystal's relaxation began in space group P-3m1 with 15 atoms in the primitive cell, and didn't keep that symmetry.", "Through its 11 O, Ba1 shares faces with 6 Ba, 5 U and 1 Pu, edges with 1 U and 1 Pu, and corners with 11 Ba. Through its 12 O, Ba2 shares faces with 6 Ba, 5 U and 3 Pu, and corners with 11 Ba. Through its 12 O, Ba3 shares faces with 6 Ba, 5 U and 3 Pu, and corners with 12 Ba. Through its 6 O, U1 shares faces with 7 Ba, an edge with 1 Ba, and corners with 3 U (U–O–U 154 to 160°) and 3 Pu. Through its 6 O, U2 shares faces with 8 Ba, and corners with 3 U (U–O–U 154 to 160°) and 3 Pu. Through its 6 O, Pu shares faces with 7 Ba, an edge with 1 Ba, and corners with 6 U.", "The formation energy is relative to bcc Ba, uranium's fitted energy, distorted δ-Pu (not its usual form, antiferromagnetic in r²SCAN, unlike the real metal) and O₂'s fitted energy.", "The magnetic order is undecided, since the lowest states are too close to rank with confidence.", "The gap depends on the order: in r²SCAN+U and on the same k-points, another state, with opposed spins and no net moment, has a gap that is 0.15 eV wider.", "Occupations of the f shells' natural orbitals, out of 1 for each spin, with U = 1 eV on uranium: U2, majority 0.98 × 2, 0.15, 0.14, 0.09, 0.06, 0.05 and minority 0.11 × 2, 0.09, 0.05, 0.04, 0.03, 0.00; U1, majority 1.00, 0.28, 0.23, 0.22, 0.09 × 2, 0.08 and minority 0.19, 0.16 × 2, 0.08 × 2, 0.07, 0.00. These 5f orbitals are found without spin–orbit coupling, which would mix them, so the real states are combinations of them.", "The electrons with a U may settle in several states, and this is the lowest that a search found in this cell. The orbitals with a U have less symmetry than the starting structure, and the atoms were free to follow.", "The band gap is indirect, from a point near k = (0, 0.61, 0) to the zone-boundary point k = (0, 0, 0.5). Both edges of the gap belong to the majority spin. The least direct gap within one spin lies at the zone-boundary point k = (0, 0, 0.5). r²SCAN puts the filled 5f levels of plutonium too high and the empty ones too low, so the real gap may be much wider than r²SCAN's, as it was by 1.5 to 2 eV in our tests of three dioxides. Here k is in the reciprocal axes of the conventional cell."]}, "run_times": {"relaxation_and_ground_state": ["The learned potential PET-OMat, first guess at the structure, which DFT may not use (15 atoms): 7 s on 4 vCPUs (Intel Xeon).", "r²SCAN+U single point, 12 runs (15 atoms, spin-polarised): from 45 s to 8.1 min (both of those: 36 k-points) on 4 vCPUs (Intel Xeon), summing to 44 min.", "r²SCAN+U single point, 26 runs (spin-polarised): from 59 s (30 atoms, 24 k-points, light settings) to 6.6 min (30 atoms, 128 k-points) on 16 vCPUs, summing to 67 min.", "r²SCAN+U single point (60 atoms, 64 k-points, spin-polarised): 53 min on 32 vCPUs (Intel Xeon).", "r²SCAN+U search for the lowest filling of the orbitals, 3 runs (15 atoms, spin-polarised, light settings): from 50 s (16 k-points) to 13 min (18 k-points) on 4 vCPUs (Intel Xeon), summing to 24 min.", "r²SCAN+U relaxation, 2 runs (15 atoms, spin-polarised): 3.8 min (72 k-points, 9 steps) and 43 min (100 k-points, 37 steps) on 16 vCPUs (Intel Xeon).", "r²SCAN+U single point with band energies, 4 runs (15 atoms, spin-polarised): from 69 s (48 k-points, bands at 18 k-points) to 4.0 min (256 k-points, bands at 154 k-points) on 16 vCPUs (Intel Xeon), summing to 12 min.", "r²SCAN+U+SOC single point with band energies, 2 runs (15 atoms, 48 k-points): 5.5 min (bands at 18 k-points) and 13 min (with a search for the band edges over many further k-points) on 16 vCPUs (Intel Xeon).", "Together these used 72 vCPU-hours."]}}